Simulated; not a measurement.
{"formula": "Mg2PdPt9", "space_group": "P4/mmm", "property": "orbital make-up of the electronic states", "method": {"name": "r²SCAN, with Löwdin's projections of the states", "program": "our DFT code", "known_error": "In our tests on 61 crystals, our DFT code and VASP agreed within 0.05 eV on a centre and 1 point on a share nine times in ten, but another choice of orbitals often changes a share by 10 to 60% of itself, and typically moves a centre by 0.1 eV, or by 0.3 for an early metal's d and 0.7 for a metal's p."}, "notes": ["Our DFT code projects the states on free atoms' orbitals, made orthogonal by Löwdin's method, and our own script averages over energy, so counts and shares are approximate.", "A shell's centre is the mean energy of the middle 80% of its filled states, over all its element's atoms, and its marks are the means around their 10% and 90% points. Its count includes its share of the bonds, so a formally empty shell has one too.", "Energies are from the Fermi level, and states are counted down to −12 eV. A shell may have gaps between its marks, so its centre is a mean and needn't be a level. Weight in a distant band can pull a mark far out, and the centre too.", "Densities of states are of both spins, and are converged to about 5%, except beside narrow peaks and in dips. Those at the Fermi level are averaged over about 0.1 eV, so beside a steep edge they take in its tail.", "The rest of the states lies in shells that aren't named, such as most elements' outer s, or in no orbital, as between the atoms. Most metals' empty p shells aren't projected on, so their neighbours' counts and shares take in part of that weight.", "These states are calculated without spin–orbit coupling, which would split Pt 5d."], "structure": {"cell": {"a": 3.924, "c": 11.803}, "sites": [["Mg", "2g", 0, 0, 0.3338], ["Pd", "1a", 0, 0, 0], ["Pt", "1c", 0.5, 0.5, 0], ["Pt", "2e", 0, 0.5, 0.5], ["Pt", "2h", 0.5, 0.5, 0.3343], ["Pt", "4i", 0, 0.5, 0.1682]], "relaxed_in": "r²SCAN", "starting_structure": "a calculated one from the Alexandria database"}, "values": {"filled_shells": {"Pd 4d": {"electrons_per_atom": 9.3, "centre_eV": -2.8, "lower_mark_eV": -5.5, "upper_mark_eV": -0.6}, "Pt 5d": {"electrons_per_atom": 9.0, "centre_eV": -3.36, "lower_mark_eV": -5.8, "upper_mark_eV": -0.9}}, "states_at_the_fermi_level_per_eV_per_atom": 0.82, "mean_states_per_eV_per_atom_in_ranges_from_the_fermi_level": {"−1.5 to 0 eV": 1.03, "−0.3 to 0 eV": 0.77, "0 to 0.3 eV": 0.86, "0 to 1.5 eV": 0.43}, "shares_at_the_fermi_level_percent": {"Pt 5d": 82, "Pd 4d": 8, "the rest": 11}, "states_at_the_fermi_level_per_eV_per_atom_of_its_element": {"Pd 4d": 0.74, "Pt 5d": 0.89}}, "ground_state": {"method": "r²SCAN", "program": "our DFT code", "energy_above_hull_meV_per_atom": 0, "magnetic_order": "none"}, "notes_on_the_results": {"notes": ["Within 1.5 eV of the Fermi level the density of states, per eV and atom and averaged over about 0.1 eV, is highest (1.44) at the lower end of that range. Within 1.5 eV of the Fermi level it is lowest (0.15) at the upper end of that range."]}, "run_times": {"this_property": ["Our DFT code, r²SCAN single point with density of states (12 atoms, 243 k-points, 1,734-point k-mesh for the density of states): 20 s on 16 vCPUs (AMD EPYC)."]}}